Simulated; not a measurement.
{"formula": "Pd8Pt2Sb", "space_group": "C2/m", "property": "electric field gradients and quadrupole couplings", "method": {"name": "r²SCAN", "program": "our DFT code", "known_error": "These runs use's own PAW data, which differ from the ground state's."}, "notes": ["The gradients are for atoms at rest. Vzz is the tensor's principal value of largest size. A coupling is the size of eQVzz/h, for the isotope's tabulated quadrupole moment Q (Stone, IAEA, INDC(NDS)-0833, 2021). A site's number counts its element's sites in the structure's order.", "Spin–orbit coupling is left out, which can move the gradients at and beside Pt and Sb. In our tests it moved some heavy elements' by next to nothing, and Bi's in Bi₂Se₃ by over half.", "We haven't compared a gradient at Pt with measurement, so the known error doesn't cover it."], "caution": "Some of these results are doubtful; see the notes after them.", "values": {"sites": {"Pd1": {"Vzz_1e21_V_per_m2": 3.6, "asymmetry": 0.52, "isotope": "105Pd", "quadrupole_coupling_size_MHz": 57.5, "highest_NQR_line_MHz": 16.5}, "Pd2": {"Vzz_1e21_V_per_m2": 3.48, "asymmetry": 0.14, "isotope": "105Pd", "quadrupole_coupling_size_MHz": 55.6, "highest_NQR_line_MHz": 16.6}, "Pd3": {"Vzz_1e21_V_per_m2": -3.91, "asymmetry": 0.35, "isotope": "105Pd", "quadrupole_coupling_size_MHz": 62.4, "highest_NQR_line_MHz": 18.3}, "Pd4": {"Vzz_1e21_V_per_m2": -3.93, "asymmetry": 0.35, "isotope": "105Pd", "quadrupole_coupling_size_MHz": 62.7, "highest_NQR_line_MHz": 18.4}, "Pt": {"Vzz_1e21_V_per_m2": -6.07, "asymmetry": 0.15, "Vzz_axis": "at 44° to its shortest bond (to Pd)"}, "Sb": {"Vzz_1e21_V_per_m2": -2.07, "asymmetry": 0.76, "isotope": "121Sb", "quadrupole_coupling_size_MHz": 27.2, "highest_NQR_line_MHz": 7.48}}}, "structure": {"cell": {"a": 14.234, "b": 3.981, "c": 6.149, "beta": 104.15}, "sites": [["Pd", "4i", 0.0911, 0, 0.4521], ["Pd", "4i", 0.1823, 0, 0.9074], ["Pd", "4i", 0.363, 0, 0.8189], ["Pd", "4i", 0.4541, 0, 0.2727], ["Pt", "4i", 0.2736, 0, 0.3669], ["Sb", "2a", 0, 0, 0]], "relaxed_in": "r²SCAN", "starting_structure": "a guess, made by putting other elements into another crystal's structure, and relaxing or resizing it with learned potentials"}, "ground_state": {"method": "r²SCAN", "program": "our DFT code", "energy_above_hull_meV_per_atom": 7, "magnetic_order": "none"}, "notes_on_the_results": {"notes": ["By Löwdin's projections in our DFT code, Pt's d orbitals hold 9.00 electrons, and dxy + dx²−y² − (dxz + dyz)/2 − dz² is −0.12, with z along the axis of Vzz. These counts move charge from anions to cations, so they compare only between sites with like neighbours, and to about 0.03 electron. A positive imbalance makes Vzz more positive, but uneven p orbitals, which aren't counted, often outweigh it.", "The gradient at Pd1, Pd2, Pd3, Pd4 and Pt is what is left of large parts that cancel. In our repeats of gradients over 0.3 × 10²¹ V/m² that passed our other checks, our DFT code's and VASP's sizes differed by over a quarter at 3 of 36 sites of Pd.", "At Pd1, Pd2, Pd3, Pd4 and Sb, a coarser mesh of k-points may change the gradient by up to a quarter, or by 0.04 × 10²¹ V/m² where it is small."]}, "run_times": {"this_property": ["Our DFT code, r²SCAN single point with electric field gradients (11 atoms, 1,280 k-points): 64 s on 16 vCPUs (Intel Xeon).", "Our DFT code, r²SCAN single point with electric field gradients on a coarser k-mesh as a check (11 atoms, 600 k-points): 56 s on 4 vCPUs (Intel Xeon).", "Our DFT code, r²SCAN single point (11 atoms, 600 k-points): 22 s on 16 vCPUs (AMD EPYC).", "Together these used 27 vCPU-minutes."]}}